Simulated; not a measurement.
{"formula": "PaPuO4", "space_group": "I4_1/amd", "property": "relaxed structure and formation energy", "method": {"name": "r²SCAN+U (U = 1 eV on Pu)", "program": "dft", "known_error": "On 18 oxides and halides of Np and Pu in our tests, each left out of the fit of its elements' energies, it missed measured formation enthalpies by 0.04 eV per atom on average, but, partly against estimated enthalpies, it put some halides 0.05 to 0.27 too low."}, "notes": ["A learned potential took the relaxation's first steps, and DFT finished it. No distortion of lower symmetry was looked for, except any that an order of spins or orbitals brings, so the crystal may be unstable against one.", "The values with spin–orbit coupling rest on a further run, with no atom moved and the spins started along c. All the others leave it out.", "The hull is built from a list of measured and predicted phases of these elements, in the same method. Most of those were relaxed by a learned potential and then loosely by DFT, which in a few left the potential's cell as it was.", "The energies of the metals with a U, and of O₂, F₂ and Cl₂, each have a shift that is fitted to measured formation enthalpies.", "The density takes Pu's mass number as 244.", "The formation energy is relative to tetragonal Pa, Pu's fitted energy and O₂'s fitted energy.", "Few compounds of Pa have been made, so a missing competing phase is likelier than usual.", "The relaxed crystal is itself among the listed phases, one from the Materials Project.", "The moments on plutonium are the spins alone, without the orbital moment, which opposes the spin and is usually as large or larger. The real moments on plutonium, and their order, may be quite different, or they may vanish. With five 5f electrons plutonium's real moment is about 1 μB at most, and with six it is zero, so a larger spin here doesn't mean a larger real moment.", "Protactinium and plutonium have no stable isotopes, so this crystal is radioactive.", "Its two gaps alone don't show whether spin–orbit coupling has inverted the bands.", "The formation energy isn't corrected for spin–orbit coupling.", "In our tests on NpO₂ and PuO₂, the gap in r²SCAN+U was 0.9 to 1.4 eV too narrow (against the measured gaps in McCleskey et al., J. Appl. Phys. 113, 013515, 2013).", "With spin–orbit coupling a gap in r²SCAN+U is usually too narrow, unless the bands are inverted, so it needn't be nearer the real one than the gap without.", "r²SCAN+U can choose the wrong magnetic order, or give one to a crystal that really has none."], "caution": "Some of these results are doubtful; see the notes after them.", "structure": {"origin_choice": 2, "cell": {"a": 5.473, "c": 10.839}, "sites": [["Pa", "4a", 0, 0.75, 0.125], ["Pu", "4b", 0, 0.25, 0.375], ["O", "16f", 0.233, 0, 0]], "relaxed_in": "r²SCAN+U (U = 1 eV on Pu)", "before_relaxation": {"source": "a calculated one from the Materials Project", "space_group": "I4_1/amd", "origin_choice": 2, "cell": {"a": 5.452, "c": 10.819}, "sites": [["Pa", "4a", 0, 0.75, 0.125], ["Pu", "4b", 0, 0.25, 0.375], ["O", "16f", 0.2361, 0, 0]]}}, "values": {"formation_energy_eV_per_atom": -3.954, "energy_above_hull_meV_per_atom": 0, "band_gap_eV": 0.76, "gap_is_direct": false, "least_direct_gap_eV": 0.79, "density_g_per_cm3": 11.03, "volume_Å3_per_atom": 13.53, "magnetic_order": "ferromagnetic", "kind_of_order_is_decided_in_this_method": false, "net_moment_μB_per_formula_unit": 5.0, "band_gap_with_spin_orbit_eV": 0.53, "dimensions_of_bonding": 3, "is_polar": false, "nearest_neighbours_Å": {"Pa–O": 2.31, "Pu–O": 2.42}, "neighbours": {"Pa": "8 O at 2.31 Å [PaO₈ cube]", "Pu": "8 O at 2.42 Å [PuO₈ cube]", "O": "2 Pa at 2.31 Å and 2 Pu at 2.42 Å"}, "shortest_distances_of_other_pairs_Å": {"Pa–Pa": 3.85, "Pa–Pu": 3.85, "Pu–Pu": 3.85}, "lowest_mixture_of_other_formulas": [{"formula": "PaPu2O6", "space_group": "Immm", "share_of_atoms": 0.6, "formation_energy_eV_per_atom": -3.856, "structure_is_from": "Alexandria"}, {"formula": "Pa3PuO8", "space_group": "Pm-3m", "share_of_atoms": 0.4, "formation_energy_eV_per_atom": -3.963, "structure_is_from": "Alexandria"}], "energy_above_that_mixture_meV_per_atom": -55}, "notes_on_the_results": {"notes": ["Another state ties with parallel spins, which are shown by convention.", "Through its 8 O, Pa shares edges with 4 Pa and 8 Pu. Through its 8 O, Pu shares edges with 8 Pa and 4 Pu.", "Another structure of this formula, one from the Materials Project in space group P4/mmm, lies 2 meV per atom above the crystal, which counts as a tie, and has nearly the same volume.", "The magnetic order is undecided, since the lowest states are too close to rank with confidence.", "An order of the f orbitals shifts atoms by up to 0.02 Å, which is averaged out in the structure that is given. Before that averaging, Pu has 8 O (2 at 2.40, 2 at 2.42 and 4 at 2.43 Å).", "Occupations of the f shells' natural orbitals, out of 1 for each spin, with U = 1 eV on Pu: Pu, majority 0.99 × 3, 0.96, 0.95, 0.11, 0.05 and minority 0.08, 0.03, 0.02 × 5. These 5f orbitals are found without spin–orbit coupling, which would mix them, so the real states are combinations of them.", "The electrons with a U may settle in several states, and this is the lowest that a search found in this cell. The orbitals with a U have less symmetry than the starting structure, and the atoms were free to follow.", "The band gap is indirect, from a point near k = (0.44, 0.01, 0) to the zone-boundary point k = (0.5, 0, 0.5). At their nearest, the two edges' k-points lie 0.30 Å⁻¹ apart. Both edges of the gap belong to the majority spin. The least direct gap within one spin lies at the zone-boundary point k = (0.5, 0, 0.5). Here k is in the reciprocal axes of the conventional cell."]}, "run_times": {"relaxation_and_ground_state": ["r²SCAN+U single point, 12 runs (12 atoms, spin-polarised): from 28 s (75 k-points) to 5.1 min (256 k-points) on 4 vCPUs (Intel Xeon), summing to 19 min.", "r²SCAN+U single point, 5 runs (24 atoms, spin-polarised, light settings): from 71 s (48 k-points) to 2.2 min (64 k-points) on 16 vCPUs (Intel Xeon), summing to 8.4 min.", "r²SCAN+U search for the lowest filling of the orbitals, 3 runs (12 atoms, 16 k-points, spin-polarised, light settings): 34 s to 2.4 min each on 4 vCPUs (Intel Xeon), summing to 4.8 min.", "r²SCAN+U relaxation, 6 runs (spin-polarised): from 1.9 min (12 atoms, 256 k-points, 2 steps) to 12 min (12 atoms, 128 k-points, 12 steps) on 16 vCPUs (Intel Xeon), summing to 30 min.", "r²SCAN+U single point with band energies, 2 runs (12 atoms, 256 k-points, spin-polarised): 74 s (bands at 29 k-points) and 2.1 min (bands at 136 k-points) on 16 vCPUs (Intel Xeon).", "r²SCAN+U single point with band energies (12 atoms, 75 k-points, bands at 15 k-points, spin-polarised): 80 s on 4 vCPUs (Intel Xeon).", "r²SCAN+U+SOC single point with band energies, 2 runs (12 atoms, 75 k-points): 3.2 min (bands at 15 k-points) and 11 min (with a search for the band edges over many further k-points) on 16 vCPUs (Intel Xeon).", "Together these used 17 vCPU-hours."]}}